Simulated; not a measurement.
{"formula": "CaZrO3", "space_group": "P4mm", "property": "spin–orbit splittings at the band edges", "method": {"name": "r²SCAN with spin–orbit coupling", "program": "dft", "known_error": "In our tests on 11 semiconductors with no atom heavier than tellurium, r²SCAN's split-off energies were typically 5% under the measured ones (in Carrier and Wei, arXiv:cond-mat/0403409), while its gaps are usually too narrow, and its spin splittings have had only one test against measurement (Sakano et al., arXiv:1205.3005)."}, "notes": ["The bands, and so the gap, were made self-consistent with spin–orbit coupling, with no atom moved.", "The remaining notes are on the crystal's structure and ground state.", "The gap in r²SCAN is typically 20 to 30% too narrow, by our tests."], "caution": "The crystal's structure or ground state is in some doubt; see the notes after the results.", "structure": {"cell": {"a": 4.046, "c": 4.335}, "sites": [["Ca", "1a", 0, 0, 0], ["Zr", "1b", 0.5, 0.5, 0.6035], ["O", "1b", 0.5, 0.5, 0.1507], ["O", "2c", 0.5, 0, 0.6978]], "relaxed_in": "r²SCAN", "starting_structure": "a guess, made by putting other elements into a known structure and scaling its cell"}, "values": {"r²SCAN_gap_without_the_coupling_eV": 4.04, "r²SCAN_gap_with_the_coupling_eV": 4.04, "valence_top_at": "R", "conduction_bottom_at": "Γ", "valence_spin_splitting_meV": 0, "valence_spin_splitting_coefficient_α_eV_Å": "under 0.05", "conduction_spin_splitting_meV": 0, "conduction_spin_splitting_coefficient_α_eV_Å": "under 0.05"}, "ground_state": {"method": "r²SCAN", "program": "dft", "energy_above_hull_meV_per_atom": 133, "magnetic_order": "none"}, "notes_on_the_results": {"notes": ["Without the coupling, neither edge is a threefold level that lies clear of the other bands, so no split-off energy is given.", "Spins at the valence edge: the band's two branches lie within 1 meV of each other. Near R they have no splitting that is linear in k, or one with a coefficient under 0.05 eV Å. The fit gives about 0.007, which is too small to be resolved here.", "Spins at the conduction edge: the band's two branches lie within 1 meV of each other. Near Γ they have no splitting that is linear in k, or one with a coefficient under 0.05 eV Å. The fit gives about 0.022, which is too small to be resolved here.", "The remaining notes are on the crystal's structure and ground state.", "The crystal's relaxation moved far from the starting structure.", "The crystal lies 133 meV per atom above another structure of this formula, a measured one (COD 1532747) in space group Pnma."]}, "run_times": {"this_property": ["r²SCAN+SOC single point with band energies (5 atoms, 128 k-points, with a search for the band edges over many further k-points): 9 s on 16 vCPUs (Intel Xeon)."]}}